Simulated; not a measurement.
{"material": "amorphous SiO₂/largely crystalline HfO₂ with an oxide layer of 50% Nd and 50% Sc", "family": "dipole layers between amorphous silica and largely crystalline hafnia", "design": {"dopant": "Sc", "codopant": "Nd", "share": 50}, "added_cations_1e14_per_cm2": {"Nd": 3.63, "Sc": 3.63}, "method": "Learned potentials made this structure. NEP89 quenched the two films, and PET-MAD relaxed them, and then, with every mass set to 25 u, melted the middle of the stack at 5000 K, held it at 3200 K for 4.5 ps, cooled it to 1400 K in 9 ps and then to 100 K, and relaxed it. r²SCAN in our DFT code at 500 eV (PAW, Γ point, dipole correction) then relaxed it for up to 12 steps, towards 0.12 eV/Å. Atoms tagged 0 stayed where the potentials put them, and those tagged 2 moved as one body. The undoped stacks' and crystalline oxides' values were calculated beforehand in our DFT code, with the same PAW files. A threshold shift is the vacuum step of a blank, which is the same stack with a layer of HfO₂, less this stack's. The learned potential is poor for open 4f shells, so it melted La in place of Nd, and only the DFT relaxation tells the two apart. There Nd is trivalent, with its 4f electrons held in the core, so their levels are left out of the gap.", "check_against_measurements": "This method missed its check: for six elements, differences between mean shifts were 0.32 V off, where 0.25 was allowed and predicting no change gives 0.44. That supports a large change's direction, and not its size. The other quantities are unchecked. No measured shift was compared for Nd. Measured with Sc alone, in other stacks: −0.05 V for a whole film of its oxide, with fixed charge taken out (Adachi et al., ECS Transactions 11(4), 157, 2007).", "limits": "There is no silicon channel, gate metal or fixed charge, and the layer was put at the interface by hand. The potentials have no explicit long-range electrostatics. PET-MAD's energies favour large dipoles more than r²SCAN's do, so it probably exaggerates differences between layers. The slab's free faces can set its gap. The melt's height is fixed by an assumed volume for each oxide, which the added thickness mostly repeats.", "note": "This is one small glass. Its step scatters from glass to glass by 0.6 to 1.2 V, depending on the layer, so only the mean of many is a prediction. A state's shares are as our DFT code divides it among the atoms, and another division would give other shares.", "caution": "Some of these results are doubtful; see the notes after them.", "zero_of_the_shifts": "The blank only adds HfO₂ to HfO₂, which should shift nothing, yet its vacuum step lies 0.26 ± 0.05 V from that of the stack with no layer, for an unknown cause. So the zero of these shifts is unsure by about that much, and those from the blank were mostly more negative than the measured ones.", "threshold_shift_of_all_cells_V": {"mean": -0.433, "standard_error": 0.063, "cells": 128, "mean_from_the_stack_with_no_layer": -0.168}, "r2SCAN": {"vacuum_step_hafnia_less_silica_eV": -1.265, "slab_gap_eV": 4.073, "highest_filled_state_shares": {"O": 0.96, "Si": 0.01, "Hf": 0.01, "Sc": 0.01, "Nd": 0.01}, "lowest_empty_state_shares": {"O": 0.4, "Si": 0.0, "Hf": 0.59, "Sc": 0.0, "Nd": 0.0}, "threshold_shift_V": 0.531, "largest_force_left_eV_per_angstrom": 0.413, "dopants": {"Nd": {"effective_coordination_number": 5.1, "oxygen_bond_angstrom": 2.4, "share_of_its_oxygens_on_Si": 0.72, "share_of_its_oxygens_on_Hf": 0.22}, "Sc": {"effective_coordination_number": 5.07, "oxygen_bond_angstrom": 2.065, "share_of_its_oxygens_on_Si": 0.39, "share_of_its_oxygens_on_Hf": 0.61}}, "Si_O_Si_bridges": 42, "oxygens_on_one_Si": 13, "O_O_bonds": 0}, "structure_from_the_learned_potentials": {"cell_angstrom": [10.5, 10.5, 29.0], "elements": "O O Si O O O O O O O Si O O O Si Si O O Si Si O O Si Si O O Si O Si Si O Si Si Si Si Si O Si Si O Si O Si O O O O O Si O O O O O O Si O O O O O O O Si O O Si O O O O O O Hf Hf Hf O O O Hf O O O O O Hf O O O Hf Hf Hf O O O Hf O O O O O Hf O O O O O O O Hf O O O O Hf O Hf O O Hf Hf O O O Hf O O O O O Hf O Hf Hf Hf Hf O Hf O O O Hf O Hf O Sc O O O O O O Nd Nd O O O O Nd Sc Nd Sc O Sc", "tags": "10100010110100101111011010000011100011111111101011110000100000100001011122112221211122111112122221211212212122121111121221112222222111121112222111111111111111111111", "positions_angstrom": [[8.318, 8.67, 10.062], [10.096, 2.97, 6.083], [1.158, 9.666, 11.274], [10.276, 7.886, 8.207], [8.275, 9.634, 7.563], [0.673, 5.413, 7.325], [8.353, 4.677, 10.341], [6.567, 9.819, 5.418], [1.102, 6.229, 9.752], [0.933, 0.608, 12.066], [7.968, 6.648, 6.432], [2.958, 7.613, 16.319], [10.433, 0.871, 7.628], [6.603, 4.826, 8.424], [2.288, 7.566, 14.802], [10.237, 1.318, 6.073], [5.203, 4.156, 13.65], [6.702, 10.24, 11.264], [7.482, 1.161, 11.371], [2.126, 5.416, 10.792], [8.426, 7.992, 5.576], [3.674, 1.728, 11.121], [6.291, 3.799, 12.446], [3.906, 7.888, 7.982], [3.277, 6.544, 11.143], [9.047, 0.356, 5.449], [1.273, 0.52, 8.459], [5.052, 3.951, 6.603], [8.095, 9.594, 5.95], [8.754, 8.41, 8.515], [5.838, 4.388, 10.986], [3.85, 8.045, 10.983], [3.198, 2.534, 9.827], [2.573, 0.771, 5.919], [4.541, 2.48, 7.054], [5.128, 10.182, 6.084], [2.766, 9.215, 11.45], [10.25, 1.74, 12.236], [6.995, 8.434, 11.256], [7.827, 8.128, 12.642], [6.821, 5.264, 10.013], [5.264, 8.383, 11.719], [4.19, 3.25, 14.552], [2.808, 4.112, 10.127], [1.095, 5.091, 11.977], [2.347, 10.496, 7.355], [7.618, 4.513, 12.965], [4.578, 6.407, 7.834], [9.025, 3.227, 9.918], [10.185, 2.755, 10.944], [6.843, 6.788, 10.559], [7.908, 2.024, 10.029], [7.896, 7.128, 8.001], [5.435, 1.147, 6.765], [3.135, 2.264, 6.258], [9.962, 4.317, 7.046], [6.464, 2.148, 12.228], [4.354, 2.448, 8.66], [2.32, 7.533, 7.744], [6.473, 6.124, 6.075], [8.878, 5.3, 6.322], [1.109, 0.936, 5.238], [4.136, 8.449, 9.447], [0.96, 6.769, 8.219], [9.624, 3.639, 8.492], [4.681, 8.892, 6.969], [5.628, 5.337, 7.226], [1.861, 1.866, 9.143], [3.78, 10.468, 5.159], [0.245, 8.517, 11.876], [10.265, 2.601, 13.587], [0.972, 9.967, 9.663], [5.837, 5.691, 21.83], [7.092, 2.189, 23.411], [2.145, 2.308, 15.95], [8.898, 3.989, 18.21], [8.56, 5.693, 22.017], [5.838, 2.19, 21.829], [5.8, 0.44, 23.786], [3.296, 7.423, 18.255], [5.798, 7.446, 23.786], [7.19, 7.72, 19.445], [0.63, 3.59, 15.871], [9.735, 5.873, 14.008], [0.545, 3.942, 23.778], [9.676, 7.442, 22.304], [1.941, 7.504, 19.799], [10.084, 5.708, 18.114], [7.495, 3.164, 19.299], [3.404, 0.463, 18.485], [6.009, 2.06, 19.759], [7.094, 9.188, 23.411], [3.302, 0.628, 16.487], [3.312, 2.192, 22.026], [5.84, 9.187, 21.828], [9.674, 3.942, 22.303], [0.546, 0.441, 23.779], [9.932, 7.406, 20.134], [8.562, 9.191, 22.018], [7.046, 0.313, 19.152], [1.935, 0.517, 19.9], [4.424, 7.444, 22.316], [8.322, 7.541, 16.282], [8.241, 7.44, 23.834], [2.986, 3.942, 23.838], [7.523, 5.558, 18.283], [5.798, 3.944, 23.786], [1.991, 9.35, 18.037], [8.239, 3.942, 23.83], [1.837, 9.19, 23.411], [10.012, 3.957, 20.095], [0.544, 7.441, 23.779], [9.913, 0.456, 20.123], [4.658, 2.161, 18.356], [6.018, 5.843, 19.641], [4.901, 4.039, 20.093], [0.803, 2.232, 19.684], [0.588, 5.686, 21.822], [0.833, 0.812, 15.528], [1.838, 5.689, 23.41], [7.093, 5.692, 23.411], [2.266, 5.6, 18.148], [4.68, 0.395, 20.248], [8.674, 0.427, 16.133], [9.675, 0.442, 22.305], [3.31, 9.194, 22.025], [2.986, 0.442, 23.841], [3.31, 5.693, 22.024], [0.585, 2.19, 21.824], [8.241, 0.44, 23.833], [4.426, 0.442, 22.317], [4.715, 7.412, 20.171], [8.792, 7.283, 18.244], [0.692, 9.224, 19.674], [5.887, 9.206, 19.738], [4.426, 3.944, 22.314], [4.568, 9.192, 18.261], [3.545, 4.012, 18.413], [4.739, 5.805, 18.144], [0.587, 9.187, 21.823], [8.558, 2.191, 22.017], [1.839, 2.191, 23.41], [2.984, 7.442, 23.839], [0.916, 5.669, 19.697], [3.918, 3.619, 16.161], [8.837, 0.428, 18.183], [8.385, 3.632, 16.276], [2.149, 2.379, 18.022], [2.99, 8.942, 14.218], [4.63, 1.716, 14.381], [9.931, 2.156, 18.054], [2.247, 6.115, 14.209], [4.37, 0.29, 12.702], [9.216, 9.044, 14.769], [8.84, 0.876, 12.233], [9.743, 9.133, 18.18], [2.092, 3.904, 19.97], [0.765, 8.238, 15.159], [9.556, 6.519, 11.804], [9.674, 2.155, 15.587], [7.787, 5.459, 15.057], [0.959, 4.619, 14.015], [2.609, 3.234, 14.084], [2.034, 9.729, 15.986]]}, "structure_after_r2SCAN": {"cell_angstrom": [10.5, 10.5, 29.0], "elements": "O O Si O O O O O O O Si O O O Si Si O O Si Si O O Si Si O O Si O Si Si O Si Si Si Si Si O Si Si O Si O Si O O O O O Si O O O O O O Si O O O O O O O Si O O Si O O O O O O Hf Hf Hf O O O Hf O O O O O Hf O O O Hf Hf Hf O O O Hf O O O O O Hf O O O O O O O Hf O O O O Hf O Hf O O Hf Hf O O O Hf O O O O O Hf O Hf Hf Hf Hf O Hf O O O Hf O Hf O Sc O O O O O O Nd Nd O O O O Nd Sc Nd Sc O Sc", "tags": "10100010110100101111011010000011100011111111101011110000100000100001011122112221211122111112122221211212212122121111121221112222222111121112222111111111111111111111", "positions_angstrom": [[8.318, 8.725, 10.049], [10.096, 2.97, 6.083], [1.244, 9.684, 11.258], [10.276, 7.886, 8.207], [8.275, 9.634, 7.563], [0.673, 5.413, 7.325], [8.467, 4.754, 10.273], [6.567, 9.819, 5.418], [1.106, 6.251, 9.752], [1.108, 0.65, 12.01], [7.968, 6.648, 6.432], [3.529, 7.807, 16.007], [10.433, 0.871, 7.628], [6.603, 4.826, 8.424], [2.758, 7.834, 14.553], [10.237, 1.318, 6.073], [5.736, 4.414, 13.695], [6.806, 10.332, 11.416], [7.658, 1.213, 11.47], [2.184, 5.454, 10.753], [8.426, 7.992, 5.576], [3.732, 1.753, 11.103], [6.698, 3.939, 12.445], [3.906, 7.888, 7.982], [3.371, 6.562, 11.023], [9.047, 0.356, 5.449], [1.273, 0.52, 8.459], [5.052, 3.951, 6.603], [8.095, 9.594, 5.95], [8.754, 8.41, 8.515], [6.039, 4.378, 11.013], [3.933, 8.072, 10.945], [3.208, 2.54, 9.821], [2.573, 0.771, 5.919], [4.541, 2.48, 7.054], [5.128, 10.182, 6.084], [2.842, 9.225, 11.405], [10.455, 1.804, 12.157], [7.077, 8.435, 11.264], [7.954, 8.112, 12.611], [6.911, 5.294, 9.982], [5.357, 8.43, 11.669], [4.491, 3.64, 14.355], [2.824, 4.119, 10.113], [1.162, 5.182, 11.954], [2.347, 10.496, 7.355], [8.045, 4.722, 12.825], [4.578, 6.407, 7.834], [9.092, 3.258, 9.926], [10.312, 2.792, 10.863], [6.91, 6.804, 10.548], [7.988, 2.059, 10.092], [7.896, 7.128, 8.001], [5.435, 1.147, 6.765], [3.135, 2.264, 6.258], [9.962, 4.317, 7.046], [6.779, 2.274, 12.39], [4.354, 2.448, 8.66], [2.32, 7.533, 7.744], [6.473, 6.124, 6.075], [8.878, 5.3, 6.322], [1.109, 0.936, 5.238], [4.203, 8.489, 9.415], [0.96, 6.769, 8.219], [9.624, 3.639, 8.492], [4.681, 8.892, 6.969], [5.628, 5.337, 7.226], [1.872, 1.856, 9.15], [3.78, 10.468, 5.159], [0.282, 8.608, 11.946], [10.55, 2.732, 13.436], [0.983, 9.947, 9.651], [6.461, 5.883, 21.459], [7.716, 2.381, 23.04], [2.64, 2.437, 15.6], [9.42, 4.225, 17.906], [9.184, 5.885, 21.645], [6.462, 2.382, 21.458], [6.424, 0.632, 23.415], [3.924, 7.614, 17.954], [6.422, 7.638, 23.414], [7.819, 7.909, 19.075], [1.094, 3.747, 15.662], [10.018, 6.22, 13.959], [1.169, 4.134, 23.406], [10.3, 7.634, 21.933], [2.565, 7.669, 19.503], [10.641, 5.895, 17.761], [7.887, 3.783, 19.12], [4.009, 0.66, 18.159], [6.612, 2.303, 19.392], [7.718, 9.38, 23.04], [3.778, 0.743, 16.189], [3.936, 2.384, 21.654], [6.465, 9.379, 21.456], [10.299, 4.134, 21.932], [1.17, 0.633, 23.407], [10.539, 7.6, 19.776], [9.186, 9.383, 21.646], [7.658, 0.584, 18.815], [2.537, 0.724, 19.571], [5.048, 7.636, 21.944], [8.761, 7.804, 15.964], [8.866, 7.632, 23.463], [3.611, 4.134, 23.466], [8.086, 5.838, 17.722], [6.423, 4.136, 23.415], [2.648, 9.488, 17.802], [8.864, 4.134, 23.458], [2.461, 9.382, 23.04], [10.571, 4.142, 19.738], [1.169, 7.634, 23.407], [10.517, 0.62, 19.762], [5.266, 2.361, 17.983], [6.658, 5.945, 19.233], [5.391, 4.235, 19.761], [1.352, 2.4, 19.315], [1.212, 5.878, 21.45], [1.302, 1.005, 15.279], [2.462, 5.881, 23.039], [7.718, 5.884, 23.04], [2.852, 5.826, 17.816], [5.312, 0.604, 19.882], [9.188, 0.524, 15.792], [10.299, 0.634, 21.934], [3.934, 9.386, 21.654], [3.61, 0.634, 23.469], [3.935, 5.885, 21.653], [1.209, 2.382, 21.452], [8.865, 0.632, 23.462], [5.05, 0.634, 21.945], [5.364, 7.582, 19.791], [9.39, 7.506, 17.853], [1.306, 9.395, 19.353], [6.52, 9.396, 19.372], [5.051, 4.136, 21.943], [5.213, 9.395, 17.902], [4.068, 4.197, 18.073], [5.346, 5.965, 17.781], [1.211, 9.379, 21.452], [9.182, 2.383, 21.646], [2.463, 2.383, 23.038], [3.608, 7.634, 23.467], [1.496, 5.869, 19.34], [4.324, 3.932, 15.961], [9.417, 0.533, 17.787], [8.814, 3.821, 16.006], [2.696, 2.518, 17.682], [3.405, 9.252, 13.993], [4.573, 2.04, 14.193], [10.36, 2.34, 17.749], [2.693, 6.452, 13.835], [4.532, 0.367, 12.63], [9.662, 9.092, 14.306], [9.062, 0.895, 12.238], [10.426, 9.298, 17.798], [2.617, 4.084, 19.599], [1.236, 8.427, 14.965], [9.635, 6.477, 11.752], [10.102, 2.323, 15.361], [8.077, 5.711, 15.002], [1.307, 5.01, 14.001], [2.965, 3.786, 13.852], [2.39, 9.913, 15.826]]}, "notes_on_the_results": {"known_limit": "Where our DFT code holds a lanthanide's 4f shell in the core, it uses pslibrary's PAW files with an added f projector. That projector was set by agreement with VASP, so a repeat in VASP isn't wholly independent. "}, "run_times": ["melt and quench of 2 cells with the learned potential PET-MAD, 64 runs (164 atoms): 2,202 to 6,378 s each on 4 vCPUs (AMD EPYC, Intel Xeon).", "r²SCAN relaxation in our DFT code, 128 runs (164 atoms): 132 to 704 s each on 16 vCPUs (AMD EPYC, Intel Xeon).", "HSE06 single point in our DFT code, 4 runs (164 atoms): 435 to 778 s each on 16 vCPUs (AMD EPYC)."]}